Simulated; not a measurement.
{"property": "how strain changes a hop's barrier", "host": "fcc Cu", "formula": "Cu", "defect": "Ag on a site of Cu paired with a vacancy of Cu", "symbol": "Ag_Cu–v_Cu", "method": "Plane-wave PAW DFT, in a supercell of 108 sites with 4×4×4 k-points, Methfessel–Paxton smearing of 0.2 eV and the defect's own symmetry, at 0 K and without vibrations, dispersion or spin–orbit coupling. The starts are the lowest form and the highest saddle of the lowest path for long-range travel that a search with elastic bands had found in r²SCAN, without strain and with an older build. That path keeps the vacancy within 3.6 Å of the guest. PBEsol relaxed the atoms to 0.005 eV/Å without strain, and to 0.01 at each strain of the series. The saddle, to twice those forces, came from a minimum-mode search on 2×2×2 k-points that tested its curvature and order once but not its ends, and was mostly followed by relaxations across that mode and our own Newton steps along it. r²SCAN and RPBE each moved the atoms again, without strain. Each method has its own lattice and elastic constants, and its cutoff's middle is 390 eV in PBEsol, 450 eV in r²SCAN and 390 eV in RPBE. Each relaxed cell was searched for lower electronic states of that symmetry. A strained one starts from the unstrained structure and magnetic order, so another form may come lower under strain. Dipoles come from the stress less the perfect supercell's, averaged over the defect's own symmetry.", "known_error": "This kind missed its check against measurements. The main methods missed five measured migration volumes, all small and four of them in metals, by 93% of their mean size on average, and one in its sign. PBEsol came within 15% on average of ten activation volumes of diffusion in Cu, Ag, Au and Al, but those are mostly the vacancy's formation. Five interstitials' anisotropies at rest in bcc metals came within 4% on average, though four were measured only as one range. No compound or saddle's anisotropy was checked. The k-mesh suits the barrier and the migration volume, in which its error mostly cancels, but is coarse for each state's own relaxation volume and dipole. ", "definitions": "Strain and stress are positive in tension. The conventional cell's a lies along x and its b in the plane of x and y, and tensors are listed as xx, yy, zz, yz, xz and xy. The elastic dipole is minus the formation energy's slope in the strain, with the atoms' chemical potentials fixed. The relaxation volume is that energy's slope in the pressure, where 1 Å³ is 6.24 meV/GPa. It's the crystal's change of volume at a fixed number of sites. An atom's listed neighbours are only its nearest, and may leave out bonds that are over about a tenth longer. So these volumes and the series leave out the new site that a vacancy's atom may take elsewhere, which its formation volume and enthalpy would include. The barrier is the saddle's energy over the lowest form's, which needn't lie beside it, and leaves out the defect's formation. The migration dipole is the saddle's less the mean over the lowest form's orientations, and a positive migration volume means that pressure raises the barrier. Under biaxial strain the crystal is a film on the named plane with a free face, and under uniaxial stress a bar along the named direction with free sides, both by linear elasticity. Slopes are for the printed orientation under each equivalent plane or direction. The series takes at each sign the one that lowers the energy most, as if the defect could turn, and does so for the form and the saddle separately, so it gives the easiest copy of this hop, which needn't be enough for long-range travel. The barrier's slopes hold only while a strain splits the lowest form's orientations by less than kT.", "notes": [], "host_crystal": {"space_group": "Fm-3m", "a_b_c_Å": {"PBEsol": [3.563, 3.563, 3.563], "r²SCAN": [3.576, 3.576, 3.576], "RPBE": [3.673, 3.673, 3.673]}, "volume_per_atom_Å3": {"PBEsol": 11.31, "r²SCAN": 11.43, "RPBE": 12.39}, "bulk_modulus_GPa": {"PBEsol": 168, "r²SCAN": 163, "RPBE": 124}, "elastic_constants_in_PBEsol_GPa": {"C11": 210, "C12": 148, "C44": 93}}, "lowest_form": {"structure_in_PBEsol": {"point_group_within_0.04_Å": "mm2", "in_words": "One Ag has 11 Cu at 2.54 to 2.67 Å, and lies on a site of Cu, which in the perfect crystal has 12 neighbours at a mean 2.52 Å. A site of Cu, which in the perfect crystal has 12 neighbours at a mean 2.52 Å, is empty, with 1 Ag at 2.38 Å and 11 Cu at 2.47 to 2.56 Å from its middle.", "nearest_atoms_Å": ["Ag -0.84 -0.84 0.00", "Cu -0.92 2.58 0.00", "Cu 2.58 -0.92 0.00", "Cu 2.60 2.60 0.00", "Cu 0.84 2.61 1.77", "Cu 2.61 0.84 1.77", "Cu 0.84 2.61 -1.77", "Cu 2.61 0.84 -1.77", "Cu 0.89 -0.94 1.85", "Cu -0.94 0.89 1.85", "Cu 0.89 -0.94 -1.85", "Cu -0.94 0.89 -1.85", "Cu -2.75 0.88 0.00", "Cu 0.88 -2.75 0.00", "Cu -2.74 -0.93 1.81", "Cu -0.93 -2.74 1.81", "Cu -2.74 -0.93 -1.81", "Cu -0.93 -2.74 -1.81", "Cu -2.73 -2.73 0.00"]}, "Bader_charges_and_volumes_in_PBEsol": "Ag -0.16 e and 15.8 Å³", "elastic_dipole_eV": {"PBEsol": [1.2, 1.2, 2.7, 0.0, 0.0, -0.9], "r²SCAN": [1.6, 1.6, 3.1, 0.0, 0.0, -1.0], "RPBE": [1.5, 1.5, 2.7, 0.0, 0.0, -0.9]}, "relaxation_volume_Å3": {"PBEsol": 1.6, "r²SCAN": 2.1, "RPBE": 2.4}}, "saddle": {"structure_in_PBEsol": {"point_group_within_0.04_Å": "m", "in_words": "One Ag has 12 Cu at 2.54 to 2.69 Å, and lies 0.15 Å from a site of Cu, which in the perfect crystal has 12 neighbours at a mean 2.52 Å. One Cu lies between the sites, with 4 Cu at 2.32 to 2.36 Å. A site of Cu, which in the perfect crystal has 12 neighbours at a mean 2.52 Å, is empty, with 1 Ag at 2.37 Å and 10 Cu at 2.42 to 2.67 Å from its middle. A site of Cu, which in the perfect crystal has 12 neighbours at a mean 2.52 Å, is empty, with 11 Cu at 2.40 to 2.66 Å from its middle.", "nearest_atoms_Å": ["Ag -0.62 -1.92 0.00", "Cu 0.26 0.63 0.00", "Cu 1.10 1.58 1.95", "Cu 1.10 1.58 -1.95", "Cu -0.74 -0.22 1.96", "Cu -0.74 -0.22 -1.96", "Cu -2.44 -0.14 0.00", "Cu 1.02 3.22 0.00", "Cu 2.76 1.49 0.00", "Cu 2.79 -1.99 0.00", "Cu -2.46 3.27 0.00", "Cu 2.81 -0.23 1.77", "Cu 2.81 -0.23 -1.77", "Cu -0.71 3.28 1.78", "Cu -0.71 3.28 -1.78", "Cu -2.47 1.54 1.79", "Cu -2.47 1.54 -1.79", "Cu 1.11 -2.02 1.85", "Cu 1.11 -2.02 -1.85", "Cu 1.10 -3.84 0.00"]}, "Bader_charges_and_volumes_in_PBEsol": "Ag -0.18 e and 15.2 Å³; Cu +0.08 e and 13.2 Å³", "elastic_dipole_eV": {"PBEsol": [0.8, 1.7, 7.7, 0.0, 0.0, -0.5], "r²SCAN": [1.4, 2.3, 8.0, 0.0, 0.0, -0.7], "RPBE": [1.1, 1.9, 7.1, 0.0, 0.0, -0.4]}, "relaxation_volume_Å3": {"PBEsol": 3.2, "r²SCAN": 3.8, "RPBE": 4.3}}, "hop": {"largest_moves_between_its_ends": "Cu by (1.8, -1.7, 0.0) Å", "barrier_eV": {"PBEsol": 0.82, "r²SCAN": 0.81, "RPBE": 0.7}, "migration_dipole_eV": {"PBEsol": [-1.0, 0.0, 6.0, 0.0, 0.0, -0.5], "r²SCAN": [-0.8, 0.2, 5.9, 0.0, 0.0, -0.7], "RPBE": [-0.8, 0.0, 5.2, 0.0, 0.0, -0.4]}, "migration_volume_Å3": {"PBEsol": 1.6, "r²SCAN": 1.8, "RPBE": 1.9}, "slopes_of_the_barrier": {"meV_per_%_of_biaxial_strain": {"(1 1 1), (1 1 -1)": {"PBEsol": -27, "r²SCAN": -31, "RPBE": -24}, "(1 -1 -1), (1 -1 1)": {"PBEsol": -16, "r²SCAN": -15, "RPBE": -14}}, "meV_per_%_of_strain_under_uniaxial_stress": {"[1 0 0]": {"PBEsol": 34, "r²SCAN": 33, "RPBE": 29}, "[0 1 0]": {"PBEsol": 21, "r²SCAN": 19, "RPBE": 17}, "[0 0 1]": {"PBEsol": -64, "r²SCAN": -61, "RPBE": -55}}}, "classical_rates_with_an_assumed_prefactor_of_1e13_per_s": {"at_400_°C": {"log10_of_hops_per_s": {"PBEsol": 6.9, "r²SCAN": 6.9, "RPBE": 7.8}, "factor_at_1_GPa_of_pressure": {"PBEsol": 0.84, "r²SCAN": 0.83, "RPBE": 0.81}, "range_of_the_methods_in_decades": 0.9}}}, "agreement_of_the_methods": "Each of the defect's volumes and slopes has 3 methods. Of the 8 that aren't close to zero, they agree on every sign, and their range is a median 16% of the largest size.", "series_in_PBEsol": {"hydrostatic_pressure": {"volume_change_%": [-1.5, 0.0, 1.5], "pressure_GPa": [2.62, 0.0, -2.42], "lowest_form": {"mean_distance_from_Ag_to_its_11_nearest_Cu_Å": [2.572, 2.586, 2.6], "mean_distance_from_an_empty_site_of_Cu_to_its_neighbours_Å": [2.489, 2.505, 2.521]}, "saddle": {"mean_distance_from_Ag_to_its_12_nearest_Cu_Å": [2.59, 2.603, 2.617], "mean_distance_from_an_empty_site_of_Cu_to_its_neighbours_less_any_that_has_left_its_site_Å": [2.526, 2.54, 2.554]}, "barrier_eV": [0.841, 0.815, 0.791]}, "biaxial_strain_on_(1 1 1)_unless_another_is_named": {"strain_%": [-2.0, -1.0, 0.0, 1.0, 2.0], "stress_GPa": [-7.39, -3.45, 0.0, 3.0, 5.59], "volume_change_per_unit_strain": 1.28, "lowest_form": {"plane": ["(1 -1 -1)", "(1 -1 -1)", null, "(1 1 1)", "(1 1 1)"], "mean_distance_from_Ag_to_its_11_nearest_Cu_Å": [2.568, 2.577, 2.586, 2.6, 2.614], "mean_distance_from_an_empty_site_of_Cu_to_its_neighbours_Å": [2.48, 2.492, 2.505, 2.519, 2.534]}, "saddle": {"plane": ["(1 -1 -1)", "(1 -1 -1)", null, "(1 1 1)", "(1 1 1)"], "mean_distance_from_Ag_to_its_12_nearest_Cu_Å": [2.582, 2.593, 2.603, 2.616, 2.629], "mean_distance_from_an_empty_site_of_Cu_to_its_neighbours_less_any_that_has_left_its_site_Å": [2.514, 2.527, 2.54, 2.552, 2.564]}, "barrier_eV": [0.859, 0.84, 0.815, 0.8, 0.786]}, "uniaxial_stress_along_[1 0 0]_unless_another_is_named": {"strain_%": [-1.0, 0.0, 1.0], "stress_GPa": [-0.84, 0.0, 0.92], "volume_change_per_unit_strain": 0.17, "lowest_form": {"direction": ["[1 0 0]", null, "[0 0 1]"], "mean_distance_from_Ag_to_its_11_nearest_Cu_Å": [2.586, 2.586, 2.591], "mean_distance_from_an_empty_site_of_Cu_to_its_neighbours_Å": [2.502, 2.505, 2.506]}, "saddle": {"direction": ["[1 0 0]", null, "[0 0 1]"], "mean_distance_from_Ag_to_its_12_nearest_Cu_Å": [2.604, 2.603, 2.605], "mean_distance_from_an_empty_site_of_Cu_to_its_neighbours_less_any_that_has_left_its_site_Å": [2.538, 2.54, 2.542]}, "barrier_eV": [0.787, 0.815, 0.766]}}, "run_times": ["PBEsol relaxation and search for lower states of the perfect supercell, in the DFT code (108 atoms): 77 s on 16 vCPUs (AMD EPYC).", "PBEsol relaxation and search for lower states, in the DFT code (107 atoms): 425 s on 16 vCPUs (AMD EPYC).", "PBEsol relaxations and searches for lower states under strain of the perfect supercell, in the DFT code, 5 runs (108 atoms): 120 to 403 s each on 16 vCPUs (AMD EPYC).", "PBEsol relaxations and searches for lower states under strain, in the DFT code, 3 runs (107 atoms): 752 to 2,558 s each on 16 vCPUs (AMD EPYC).", "PBEsol saddle search, in the DFT code (107 atoms): 693 s on 16 vCPUs (AMD EPYC).", "PBEsol saddle search and search for lower states, in the DFT code (107 atoms): 431 s on 16 vCPUs (AMD EPYC).", "PBEsol saddle searches and searches for lower states under strain, in the DFT code, 2 runs (107 atoms): 1,116 to 1,213 s each on 16 vCPUs (AMD EPYC).", "PBEsol saddle searches and searches for lower states under strain, in the DFT code, in which at least one calculation stopped for want of memory (107 atoms): 453 s on 16 vCPUs (AMD EPYC).", "PBEsol saddle searches and searches for lower states under strain, in the DFT code (107 atoms): 1,990 s on 32 vCPUs (AMD EPYC).", "r²SCAN relaxation and search for lower states of the perfect supercell, in the DFT code (108 atoms): 148 s on 16 vCPUs (AMD EPYC).", "r²SCAN relaxation and search for lower states, in the DFT code (107 atoms): 703 s on 16 vCPUs (AMD EPYC).", "r²SCAN saddle search and search for lower states, in the DFT code (107 atoms): 874 s on 16 vCPUs (AMD EPYC).", "RPBE relaxation and search for lower states of the perfect supercell, in the DFT code (108 atoms): 75 s on 16 vCPUs (AMD EPYC).", "RPBE relaxation and search for lower states, in the DFT code (107 atoms): 466 s on 16 vCPUs (AMD EPYC).", "RPBE saddle search and search for lower states, in the DFT code (107 atoms): 729 s on 16 vCPUs (AMD EPYC)."]}